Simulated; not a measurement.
{"formula": "NaAlP2O7", "space_group": "P2_1/c", "property": "electric field gradients and quadrupole couplings", "method": {"name": "r²SCAN", "program": "dft", "known_error": "In our tests on 74 crystals, 83 quadrupole couplings of various elements lay typically 10% from the measured ones, and within 25% four times in five, though small ones can be far off."}, "notes": ["The gradients are for atoms at rest. Vzz is the tensor's principal value of largest size. A coupling is the size of eQVzz/h, for the isotope's tabulated quadrupole moment Q (Stone, IAEA, INDC(NDS)-0833, 2021). A site's number counts its element's sites in the structure's order.", "The remaining notes are on the crystal's structure and ground state.", "The gap in r²SCAN is typically 20 to 30% too narrow, by our tests."], "values": {"sites": {"Na": {"Vzz_1e21_V_per_m2": -1.18, "asymmetry": 0.2, "isotope": "23Na", "quadrupole_coupling_size_MHz": 2.96, "highest_NQR_line_MHz": 1.49}, "Al": {"Vzz_1e21_V_per_m2": -0.4, "asymmetry": 0.72, "Vzz_axis": "at 77° to its shortest bond (to O)", "isotope": "27Al", "quadrupole_coupling_size_MHz": 1.43, "highest_NQR_line_MHz": 0.397}, "P1": {"Vzz_1e21_V_per_m2": 5.88, "asymmetry": 0.19}, "P2": {"Vzz_1e21_V_per_m2": 5.44, "asymmetry": 0.15}, "O1": {"Vzz_1e21_V_per_m2": 10.4, "asymmetry": 0.22, "isotope": "17O", "quadrupole_coupling_size_MHz": 6.44, "highest_NQR_line_MHz": 1.91}, "O2": {"Vzz_1e21_V_per_m2": 9.04, "asymmetry": 0.45, "isotope": "17O", "quadrupole_coupling_size_MHz": 5.6, "highest_NQR_line_MHz": 1.62}, "O3": {"Vzz_1e21_V_per_m2": 9.61, "asymmetry": 0.31, "isotope": "17O", "quadrupole_coupling_size_MHz": 5.95, "highest_NQR_line_MHz": 1.75}, "O4": {"Vzz_1e21_V_per_m2": 9.64, "asymmetry": 0.3, "isotope": "17O", "quadrupole_coupling_size_MHz": 5.97, "highest_NQR_line_MHz": 1.76}, "O5": {"Vzz_1e21_V_per_m2": 10.5, "asymmetry": 0.23, "isotope": "17O", "quadrupole_coupling_size_MHz": 6.49, "highest_NQR_line_MHz": 1.93}, "O6": {"Vzz_1e21_V_per_m2": 13.0, "asymmetry": 0.47, "isotope": "17O", "quadrupole_coupling_size_MHz": 8.02, "highest_NQR_line_MHz": 2.31}, "O7": {"Vzz_1e21_V_per_m2": 9.64, "asymmetry": 0.54, "isotope": "17O", "quadrupole_coupling_size_MHz": 5.97, "highest_NQR_line_MHz": 1.7}}}, "structure": {"cell": {"a": 7.209, "b": 7.679, "c": 9.326, "beta": 111.75}, "sites": [["Na", "4e", 0.2091, 0.0248, 0.2033], ["Al", "4e", 0.2395, 0.0098, 0.7529], ["P", "4e", 0.1708, 0.7925, 0.4546], ["P", "4e", 0.4267, 0.2454, 0.0479], ["O", "4e", 0.0242, 0.5837, 0.8444], ["O", "4e", 0.1426, 0.6037, 0.3993], ["O", "4e", 0.1876, 0.6947, 0.1209], ["O", "4e", 0.3067, 0.2095, 0.8794], ["O", "4e", 0.3134, 0.136, 0.6136], ["O", "4e", 0.3779, 0.6453, 0.9411], ["O", "4e", 0.5002, 0.5814, 0.3559]], "relaxed_in": "r²SCAN", "starting_structure": "a measured one from the Crystallography Open Database"}, "ground_state": {"method": "r²SCAN", "program": "dft", "energy_above_hull_meV_per_atom": 0, "magnetic_order": "none"}, "notes_on_the_results": {"notes": ["By Löwdin's projections, Al's p orbital along the axis of Vzz holds 0.42 electrons, and the two across it 0.41 each on average. These counts move charge from anions to cations, so they compare only between sites with like neighbours, and to about 0.03 electron. In our tests an imbalance of under 0.2 electron followed the gradient poorly."]}, "run_times": {"this_property": ["r²SCAN single point with electric field gradients (44 atoms, 80 k-points): 16 s on 16 vCPUs (AMD EPYC).", "r²SCAN single point (44 atoms, 80 k-points): 24 s on 16 vCPUs (AMD EPYC).", "Together these used 11 vCPU-minutes."]}}